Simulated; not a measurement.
{"formula": "Mn3Ga", "space_group": "P6_3/mmc", "property": "lattice thermal conductivity", "of": {"temperature_K": 600}, "method": {"name": "the phonons' Boltzmann equation with three-phonon, four-phonon and isotope scattering but none by electrons or spins, and wave-like tunnelling between branches, on forces from r²SCAN", "program": "The DFT code, phono3py 4.13 and FourPhonon 1.3, with our own scripts for the force constants", "known_error": "In our test on six metals, against the lattice's part in published calculations that have the electrons' scattering, three came within 15% and three were about 2 to 4 times too high, and four carbides and nitrides that we checked for their high values were 4 to 9 times too high."}, "notes": ["The conductivity is a mean over directions, for the perfect lattice as it is at 0 K, whether or not that survives to this temperature.", "The force constants were fitted to the forces in 76 randomly displaced supercells, without the long-range forces of Born charges, which need a gap.", "In r²SCAN the crystal has no gap, or one of under 0.1 eV. Heat that electrons carry, which is most of a good metal's, is left out, and so is their scattering of phonons. In our test, InAs, InSb and black phosphorus, whose calculated gaps are under 0.1 eV, came within 13% of their measured conductivities. Cu, TiC and θ-TaN came within 15% of the lattice's part in published calculations that have that scattering, but W was 4 times as high. Al was about 2 to 3.5 times as high as published even without it. TiN, HfN, TaC and NbC, which were checked for their high values, were 4 to 9 times as high as published lattice parts.", "The strongest bonds set the cubic forces' share, which says little of a loosely held atom.", "The carriers' medians are weighted by the heat that each mode carries, and that of the free path needn't be the product of the other two. These medians follow whichever modes still carry the heat, so more scattering can raise them.", "Branches are counted from the lowest at each wavevector.", "The phonons' mesh has 1,573 wavevectors, and a listed mode's share of the heat is that of all its equivalent wavevectors together. The modes nearest Γ also stand for the longer waves that the mesh misses, so their shares, and those of the lowest frequencies, depend on the mesh. The four-phonon rates are sampled at random, so the lifetime and share of a mode that is scattered mostly that way can be far off.", "Tunnelling between branches is in the conductivity, and is left out of the shares of the heat and of the medians. Tunnelling isn't calculated again for any figure in grains, with one isotope or without four-phonon scattering.", "The grains' walls are taken to scatter every phonon.", "The heat capacity and the diffusivity too are the vibrations' alone.", "The supercells' electrons are smeared by 0.2 eV, which weakens any anomaly that comes from the Fermi surface.", "Wavevectors q are in the reciprocal axes of the conventional cell.", "The remaining notes are on the crystal's structure and ground state.", "A real form can lie above another if it is made at high pressure or temperature. DFT can also misrank two forms, as r²SCAN puts rutile above anatase, and hcp Co above bcc.", "r²SCAN can give a metal moments that are too large, or that the real one lacks, and can choose the wrong order.", "r²SCAN's large moments on Mn made several metals' volumes over 5% too large in our tests."], "caution": "Some of these results are doubtful; see the notes after them.", "structure": {"cell": {"a": 5.526, "c": 4.393}, "sites": [["Mn", "6h", 0.8334, 0.6668, 0.25], ["Ga", "2c", "1/3", "2/3", 0.25]], "relaxed_in": "r²SCAN", "starting_structure": "a calculated one from the Materials Project"}, "values": {"conductivity_W_per_m_K": 5.8, "conductivity_by_axis_W_per_m_K": {"a": 5.1, "b": 5.1, "c": 7.3}, "isotopically_pure_conductivity_W_per_m_K": 5.8, "conductivity_in_100_nm_grains_W_per_m_K": 5.2, "lattice_thermal_diffusivity_mm2_per_s": 2.1, "isochoric_heat_capacity_MJ_per_m3_K": 2.81, "heat_carriers": {"median_free_path_nm": 5.5, "median_speed_km_per_s": 2.0, "median_lifetime_ps": 3.0, "percent_of_heat_capacity_that_carries_half_the_heat": 9.7}, "frequency_below_which_heat_is_carried_cm-1": {"50%": 129, "90%": 190}, "percent_of_heat_by_frequency_cm-1": {"0 to 25": 3, "25 to 50": 13, "50 to 75": 10, "75 to 100": 10, "100 to 125": 12, "125 to 150": 16, "150 to 175": 17, "175 to 200": 14, "200 to 225": 5, "over 225": 1}, "percent_of_heat_by_branch": {"1": 12, "2": 13, "3": 17, "4": 4, "5": 5, "6": 3, "7 to 24": 47}, "modes_that_carry_the_most_heat": [{"branch": 3, "at": "q = (1/11, 0, 1/13)", "equivalent_wavevectors": 12, "frequency_cm-1": 40, "speed_km_per_s": 4.7, "lifetime_ps": 14, "percent_of_heat": 2.5}, {"branch": 3, "at": "q = (1/11, 0, 0)", "equivalent_wavevectors": 6, "frequency_cm-1": 28, "speed_km_per_s": 4.4, "lifetime_ps": 20, "percent_of_heat": 1.8}, {"branch": 1, "at": "q = (1/11, 0, 0)", "equivalent_wavevectors": 6, "frequency_cm-1": 19, "speed_km_per_s": 3.0, "lifetime_ps": 34, "percent_of_heat": 1.5}, {"branch": 2, "at": "q = (1/11, 0, 1/13)", "equivalent_wavevectors": 12, "frequency_cm-1": 26, "speed_km_per_s": 2.9, "lifetime_ps": 16, "percent_of_heat": 1.1}, {"branch": 2, "at": "q = (1/11, 0, 0)", "equivalent_wavevectors": 6, "frequency_cm-1": 20, "speed_km_per_s": 3.0, "lifetime_ps": 25, "percent_of_heat": 1.0}, {"branch": 1, "at": "q = (1/11, 0, 1/13)", "equivalent_wavevectors": 12, "frequency_cm-1": 25, "speed_km_per_s": 3.0, "lifetime_ps": 15, "percent_of_heat": 1.0}, {"branch": 3, "at": "q = (0, 0, 1/13)", "equivalent_wavevectors": 2, "frequency_cm-1": 29, "speed_km_per_s": 5.1, "lifetime_ps": 22, "percent_of_heat": 0.9}, {"branch": 3, "at": "q = (1/11, 1/11, 1/13)", "equivalent_wavevectors": 12, "frequency_cm-1": 56, "speed_km_per_s": 4.4, "lifetime_ps": 6.6, "percent_of_heat": 0.9}], "heat_capacity_weighted_anharmonic_linewidth_percent_of_frequency": 1.7, "cubic_forces_at_classical_thermal_displacements_percent_of_harmonic": 24, "four_phonon_percent_of_heat_carrying_phonons_scattering": 23, "tunnelling_percent_of_conductivity": 9}, "ground_state": {"method": "r²SCAN", "program": "dft", "energy_above_hull_meV_per_atom": 19, "magnetic_order": "ferrimagnetic"}, "notes_on_the_results": {"notes": ["The forces are those of the ferrimagnetic state that was calculated, at 0 K. Its spins then have less symmetry than the crystal, so the fit averages the force constants over their domains, and misses the harmonic forces by 14.9%. Heat that the spins carry is left out, and so is their scattering of phonons. That scattering would lower the lattice's part, above all where the spins are disordered.", "The conductivity would be 36% higher without four-phonon scattering, and 4% lower in the relaxation-time approximation.", "Our own correction for the longest sound waves, which phono3py's mesh samples poorly, gives 4% of the conductivity.", "A separate calculation of its harmonic spectrum, by frozen waves, found no imaginary mode at its own wavevectors.", "The remaining notes are on the crystal's structure and ground state.", "The crystal lies 19 meV per atom above another structure of this formula, one from the Materials Project in space group I4/mmm.", "A non-collinear magnetic order, of which none was calculated, is likely to be lower.", "In its magnetic order, a distortion strains the crystal by up to 2.4% and shifts atoms by up to 0.09 Å, which is averaged out in the structure that is given."]}, "run_times": {"this_property": ["Drawing of randomly displaced supercells: 1 s on 4 vCPUs (AMD EPYC).", "r²SCAN single point, 82 runs (spin-polarised): from 37 s (24 atoms, 60 k-points) to 3.6 min (40 atoms, 112 k-points) on 16 vCPUs (AMD EPYC), summing to 1.9 h.", "phono3py and FourPhonon, phonon Boltzmann transport with three-phonon scattering and randomly sampled four-phonon processes, after a fit of force constants to given forces (8 atoms, 1,573 three-phonon q-points): 3.2 min on 16 vCPUs (AMD EPYC).", "Together these used 31 vCPU-hours."]}}